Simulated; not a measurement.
{"material": "amorphous SiO₂/largely crystalline HfO₂ with an oxide layer of 75% Tl and 25% Ti", "family": "dipole layers between amorphous silica and largely crystalline hafnia", "design": {"dopant": "Tl", "codopant": "Ti", "share": 25}, "added_cations_1e14_per_cm2": {"Ti": 1.81, "Tl": 5.44}, "method": "Learned potentials made this structure. NEP89 quenched the two films, and PET-MAD relaxed them, and then, with every mass set to 25 u, melted the middle of the stack at 5000 K, held it at 3200 K for 4.5 ps, cooled it to 1400 K in 9 ps and then to 100 K, and relaxed it. r²SCAN at 500 eV (PAW, Γ point, dipole correction) then relaxed it for up to 12 steps, towards 0.12 eV/Å. Atoms tagged 0 stayed where the potentials put them, and those tagged 2 moved as one body. The undoped stacks' and crystalline oxides' values were calculated beforehand in the DFT code, with the same PAW files. A threshold shift is the vacuum step of a blank, which is the same stack with a layer of HfO₂, less this stack's.", "check_against_measurements": "This method missed its check: for six elements, differences between mean shifts were 0.32 V off, where 0.25 was allowed and predicting no change gives 0.44. That supports a large change's direction, and not its size. The other quantities are unchecked. Measured with Ti alone, in other stacks: about +0.25 V for 1 nm of its oxide (Maeng et al., Applied Physics Letters 96, 082905, 2010). No measured shift was compared for Tl.", "limits": "There is no silicon channel, gate metal or fixed charge, and the layer was put at the interface by hand. The potentials have no explicit long-range electrostatics. PET-MAD's energies favour large dipoles more than r²SCAN's do, so it probably exaggerates differences between layers. The slab's free faces can set its gap. The melt's height is fixed by an assumed volume for each oxide, which the added thickness mostly repeats.", "note": "This is one small glass. Its step scatters from glass to glass by 0.6 to 1.2 V, depending on the layer, so only the mean of many is a prediction. A state's shares are as the DFT code divides it among the atoms, and another division would give other shares.", "zero_of_the_shifts": "The blank only adds HfO₂ to HfO₂, which should shift nothing, yet its vacuum step lies 0.26 ± 0.05 V from that of the stack with no layer, for an unknown cause. So the zero of these shifts is unsure by about that much, and those from the blank were mostly more negative than the measured ones.", "threshold_shift_of_all_cells_V": {"mean": -0.962, "standard_error": 0.072, "cells": 125, "mean_from_the_stack_with_no_layer": -0.69}, "r2SCAN": {"vacuum_step_hafnia_less_silica_eV": -0.706, "slab_gap_eV": 3.008, "highest_filled_state_shares": {"Si": 0.01, "O": 0.77, "Hf": 0.03, "Tl": 0.19, "Ti": 0.01}, "lowest_empty_state_shares": {"Si": 0.01, "O": 0.22, "Hf": 0.05, "Tl": 0.07, "Ti": 0.65}, "threshold_shift_V": -0.145, "largest_force_left_eV_per_angstrom": 0.272, "dopants": {"Ti": {"effective_coordination_number": 4.66, "oxygen_bond_angstrom": 1.882, "share_of_its_oxygens_on_Si": 0.12, "share_of_its_oxygens_on_Hf": 0.88}, "Tl": {"effective_coordination_number": 4.24, "oxygen_bond_angstrom": 2.711, "share_of_its_oxygens_on_Si": 0.65, "share_of_its_oxygens_on_Hf": 0.65}}, "Si_O_Si_bridges": 43, "oxygens_on_one_Si": 10, "O_O_bonds": 0}, "structure_from_the_learned_potentials": {"cell_angstrom": [10.5, 10.5, 29.0], "elements": "Si O Si O O O O O O Si O O O O Si Si O Si O Si O O O O Si O Si Si O O Si O O Si Si Si O O O Si O Si O O O Si Si Si Si O O O O O O O O O O O Si Si O O Si O O Si O O O O O O O Hf Hf O O Hf O O O Hf O O Hf O Hf O O Hf O Hf O O Hf Hf O O Hf O O Hf O O O O Hf Hf Hf O O O O O Hf O Hf O O O O O O O O Hf Hf O O O Hf Hf Hf O O O O O O Hf Hf O Tl O O O O Tl Tl Ti Tl Tl O Ti O O Tl", "tags": "000101000011010100011110011110011111011001010010000110010001110111100011112121111121212121212111112212112121222211122122222112111221221212221222111111111111111", "positions_angstrom": [[9.522, 5.212, 6.478], [1.116, 10.161, 7.688], [8.882, 2.516, 6.471], [1.716, 9.893, 12.364], [2.77, 6.05, 5.645], [8.181, 3.338, 12.391], [8.828, 3.955, 5.694], [6.67, 3.954, 9.044], [2.35, 8.626, 5.763], [1.227, 9.735, 6.098], [4.911, 2.166, 15.894], [9.626, 5.597, 12.516], [7.623, 1.512, 6.204], [4.991, 8.096, 10.227], [9.323, 7.994, 6.417], [3.368, 4.415, 9.212], [2.025, 3.406, 5.383], [4.542, 7.228, 8.928], [2.175, 1.933, 7.433], [2.704, 0.248, 11.393], [8.598, 1.395, 10.637], [0.759, 1.892, 9.544], [2.349, 1.856, 11.651], [5.944, 7.46, 8.109], [6.15, 8.318, 6.729], [4.213, 10.343, 11.844], [6.497, 8.486, 10.762], [9.404, 7.94, 9.562], [2.608, 0.169, 9.732], [8.635, 5.38, 7.845], [1.447, 2.0, 5.976], [6.918, 10.004, 10.425], [6.181, 2.246, 11.007], [7.398, 5.606, 17.074], [9.372, 4.214, 11.734], [1.37, 2.806, 10.755], [1.71, 0.561, 5.255], [4.261, 3.107, 9.502], [6.14, 8.537, 12.388], [3.375, 7.465, 6.213], [9.518, 6.581, 5.635], [7.547, 1.906, 11.836], [7.717, 8.217, 6.31], [4.173, 5.776, 9.584], [3.365, 7.484, 7.839], [2.111, 4.739, 6.359], [0.062, 6.921, 12.213], [8.258, 4.146, 8.82], [6.875, 0.624, 7.37], [3.033, 4.495, 7.654], [9.944, 7.774, 7.923], [7.493, 0.929, 13.071], [0.222, 3.295, 11.788], [5.924, 9.937, 6.822], [8.842, 2.826, 8.068], [9.578, 9.515, 9.993], [4.935, 7.755, 5.758], [0.576, 4.932, 6.857], [10.242, 9.147, 5.729], [10.377, 7.152, 10.584], [8.334, 0.024, 9.816], [5.795, 2.663, 9.495], [5.98, 1.523, 8.362], [7.807, 7.635, 10.14], [4.766, 9.324, 13.004], [9.019, 4.464, 10.189], [5.15, 8.626, 19.443], [1.67, 0.915, 8.586], [10.326, 1.927, 6.099], [8.086, 10.448, 8.215], [2.077, 4.156, 10.171], [1.612, 6.729, 12.636], [2.212, 8.878, 18.716], [1.583, 1.031, 20.131], [1.46, 4.693, 23.74], [1.737, 8.342, 14.016], [8.465, 6.138, 22.21], [4.938, 6.193, 20.147], [8.522, 6.408, 20.14], [9.623, 8.361, 19.82], [0.257, 1.434, 17.504], [3.237, 3.767, 17.613], [6.708, 2.302, 21.734], [10.283, 1.729, 19.438], [1.453, 2.249, 23.678], [9.17, 3.558, 19.361], [3.208, 3.545, 23.316], [0.79, 5.157, 17.314], [6.71, 3.552, 23.321], [2.358, 9.84, 15.591], [4.963, 9.943, 23.737], [3.12, 2.311, 19.401], [10.206, 7.545, 21.719], [3.336, 7.516, 19.548], [3.569, 6.6, 17.749], [1.584, 6.219, 20.11], [1.242, 10.075, 17.492], [4.22, 0.336, 16.101], [6.713, 10.272, 21.924], [8.465, 9.95, 23.735], [6.242, 10.363, 19.054], [3.213, 5.016, 21.925], [3.002, 0.988, 17.725], [6.61, 7.107, 19.559], [10.209, 10.271, 21.913], [10.218, 8.146, 13.256], [3.207, 2.295, 21.729], [6.395, 4.777, 16.098], [4.963, 0.886, 22.215], [10.212, 8.799, 23.303], [1.46, 0.883, 22.202], [10.201, 2.299, 21.723], [10.456, 8.76, 16.409], [8.844, 5.886, 16.383], [1.294, 3.398, 19.444], [8.461, 2.257, 23.686], [4.963, 6.134, 22.213], [5.613, 10.077, 17.214], [3.214, 8.797, 23.307], [6.723, 7.55, 21.728], [3.216, 7.543, 21.724], [3.214, 10.268, 21.916], [4.957, 4.695, 23.745], [3.662, 8.196, 13.414], [10.261, 10.022, 19.031], [1.462, 7.502, 23.672], [4.9, 0.868, 20.088], [0.159, 5.041, 19.225], [7.136, 3.001, 19.688], [8.472, 7.506, 23.685], [6.712, 5.023, 21.931], [1.52, 6.875, 15.533], [8.46, 0.89, 22.208], [1.462, 6.129, 22.206], [5.254, 3.52, 17.309], [4.955, 2.252, 23.69], [8.258, 1.19, 20.049], [4.968, 7.503, 23.683], [8.462, 4.7, 23.742], [10.211, 5.016, 21.921], [6.666, 1.987, 18.072], [6.718, 8.8, 23.313], [10.208, 3.546, 23.312], [1.463, 9.943, 23.727], [10.405, 0.789, 13.295], [7.741, 8.929, 19.524], [5.099, 10.119, 14.364], [4.973, 3.321, 19.38], [6.868, 7.069, 17.551], [5.081, 7.401, 15.79], [7.632, 2.281, 15.258], [10.421, 6.942, 16.592], [1.387, 2.76, 15.911], [7.882, 9.191, 14.451], [10.248, 7.111, 18.438], [2.657, 5.445, 16.718], [3.632, 5.123, 15.331], [7.015, 4.75, 18.469], [3.772, 5.39, 12.853]]}, "structure_after_r2SCAN": {"cell_angstrom": [10.5, 10.5, 29.0], "elements": "Si O Si O O O O O O Si O O O O Si Si O Si O Si O O O O Si O Si Si O O Si O O Si Si Si O O O Si O Si O O O Si Si Si Si O O O O O O O O O O O Si Si O O Si O O Si O O O O O O O Hf Hf O O Hf O O O Hf O O Hf O Hf O O Hf O Hf O O Hf Hf O O Hf O O Hf O O O O Hf Hf Hf O O O O O Hf O Hf O O O O O O O O Hf Hf O O O Hf Hf Hf O O O O O O Hf Hf O Tl O O O O Tl Tl Ti Tl Tl O Ti O O Tl", "tags": "000101000011010100011110011110011111011001010010000110010001110111100011112121111121212121212111112212112121222211122122222112111221221212221222111111111111111", "positions_angstrom": [[9.522, 5.212, 6.478], [1.116, 10.161, 7.688], [8.882, 2.516, 6.471], [1.86, 9.82, 12.201], [2.77, 6.05, 5.645], [8.173, 3.386, 12.341], [8.828, 3.955, 5.694], [6.67, 3.954, 9.044], [2.35, 8.626, 5.763], [1.227, 9.735, 6.098], [4.905, 2.097, 15.283], [9.756, 5.561, 12.448], [7.623, 1.512, 6.204], [4.993, 8.113, 10.192], [9.323, 7.994, 6.417], [3.365, 4.399, 9.208], [2.025, 3.406, 5.383], [4.542, 7.228, 8.928], [2.175, 1.933, 7.433], [2.834, 0.243, 11.304], [8.574, 1.399, 10.62], [0.755, 1.844, 9.567], [2.444, 1.835, 11.604], [5.944, 7.46, 8.109], [6.15, 8.318, 6.729], [4.35, 10.345, 11.741], [6.555, 8.43, 10.654], [9.424, 7.935, 9.524], [2.701, 0.196, 9.65], [8.635, 5.38, 7.845], [1.447, 2.0, 5.976], [6.921, 9.967, 10.366], [6.176, 2.243, 11.009], [7.718, 5.616, 16.541], [9.42, 4.181, 11.702], [1.398, 2.758, 10.767], [1.71, 0.561, 5.255], [4.266, 3.105, 9.488], [6.274, 8.39, 12.257], [3.375, 7.465, 6.213], [9.518, 6.581, 5.635], [7.545, 1.932, 11.851], [7.717, 8.217, 6.31], [4.172, 5.769, 9.572], [3.365, 7.484, 7.839], [2.111, 4.739, 6.359], [0.174, 6.872, 12.064], [8.258, 4.146, 8.82], [6.875, 0.624, 7.37], [3.033, 4.495, 7.654], [9.944, 7.774, 7.923], [7.563, 0.963, 13.081], [0.24, 3.221, 11.79], [5.924, 9.937, 6.822], [8.842, 2.826, 8.068], [9.578, 9.505, 10.008], [4.935, 7.755, 5.758], [0.576, 4.932, 6.857], [10.242, 9.147, 5.729], [10.413, 7.098, 10.458], [8.336, 0.023, 9.813], [5.799, 2.659, 9.501], [5.98, 1.523, 8.362], [7.841, 7.592, 10.021], [4.916, 9.218, 12.791], [9.071, 4.438, 10.157], [5.488, 8.532, 18.91], [1.67, 0.915, 8.586], [10.326, 1.927, 6.099], [8.086, 10.448, 8.215], [2.066, 4.124, 10.151], [1.744, 6.718, 12.358], [2.443, 8.796, 18.279], [1.832, 0.959, 19.509], [1.771, 4.624, 23.124], [1.858, 8.363, 13.819], [8.776, 6.069, 21.594], [5.259, 6.106, 19.547], [8.959, 6.292, 19.541], [10.036, 8.322, 19.23], [0.62, 1.44, 16.905], [3.297, 3.635, 17.13], [7.019, 2.234, 21.118], [10.525, 1.7, 18.816], [1.765, 2.181, 23.062], [9.392, 3.481, 18.721], [3.52, 3.476, 22.701], [1.014, 5.065, 16.819], [7.021, 3.483, 22.705], [2.757, 9.834, 15.216], [5.274, 9.875, 23.121], [3.338, 2.337, 18.831], [10.518, 7.476, 21.104], [3.663, 7.449, 18.994], [3.836, 6.516, 17.224], [1.849, 6.178, 19.512], [1.604, 10.063, 17.02], [4.567, 0.259, 15.773], [7.024, 10.203, 21.308], [8.777, 9.881, 23.119], [6.642, 10.172, 18.681], [3.524, 4.947, 21.309], [3.323, 0.877, 17.322], [6.987, 6.938, 18.965], [10.521, 10.202, 21.297], [10.346, 8.088, 13.096], [3.519, 2.226, 21.113], [6.802, 4.702, 15.572], [5.274, 0.818, 21.599], [10.524, 8.73, 22.687], [1.772, 0.815, 21.586], [10.513, 2.23, 21.107], [11.046, 8.643, 15.683], [9.165, 5.814, 15.821], [1.484, 3.368, 18.991], [8.772, 2.188, 23.07], [5.274, 6.066, 21.598], [6.161, 10.162, 16.784], [3.526, 8.729, 22.691], [7.034, 7.482, 21.112], [3.528, 7.475, 21.108], [3.526, 10.199, 21.3], [5.268, 4.627, 23.129], [3.785, 8.124, 13.167], [10.48, 10.004, 18.355], [1.774, 7.433, 23.057], [5.337, 0.889, 19.495], [0.338, 5.005, 18.728], [7.315, 2.977, 18.96], [8.784, 7.438, 23.069], [7.023, 4.954, 21.315], [1.932, 6.604, 15.065], [8.772, 0.822, 21.592], [1.773, 6.061, 21.59], [5.332, 3.535, 16.502], [5.267, 2.184, 23.075], [8.447, 1.096, 19.35], [5.279, 7.434, 23.067], [8.773, 4.632, 23.126], [10.523, 4.948, 21.305], [7.066, 2.335, 17.151], [7.029, 8.731, 22.697], [10.52, 3.478, 22.697], [1.775, 9.875, 23.112], [10.176, 0.35, 13.043], [8.139, 8.752, 19.01], [5.406, 9.923, 14.14], [5.222, 3.297, 18.619], [7.206, 7.12, 16.92], [5.45, 7.023, 15.03], [8.601, 2.636, 15.21], [10.76, 6.79, 16.022], [1.786, 2.634, 15.159], [7.821, 9.412, 14.852], [10.551, 7.113, 17.795], [2.893, 5.34, 16.285], [4.159, 4.826, 15.125], [7.367, 4.955, 18.03], [3.789, 5.391, 12.513]]}, "run_times": ["melt and quench of 2 cells with the learned potential PET-MAD, 64 runs (159 atoms): 1,997 to 5,311 s each on 4 vCPUs (AMD EPYC, Intel Xeon).", "r²SCAN relaxation, 125 runs (159 atoms): 112 to 1,273 s each on 16 vCPUs (AMD EPYC, Intel Xeon).", "HSE06 single point, 4 runs (159 atoms): 459 to 720 s each on 16 vCPUs (AMD EPYC)."]}